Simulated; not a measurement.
{"formula": "La2Cu3SnGe4", "space_group": "P-4m2", "property": "plasma frequency and Fermi velocity", "method": {"name": "r²SCAN", "program": "The DFT code and BoltzTraP2 26.3.1", "known_error": "In our tests on 28 metals, its plasma frequencies missed the measured ones by 13% in the median and were mostly too high, most of all in the magnets Fe and FeSn, at 1.7 and 2.6 times the measured."}, "notes": ["BoltzTraP2 interpolated the bands from 1672 irreducible k-points. The sums over the Fermi surface are at 300 K, without spin–orbit coupling. The plasma frequency is Drude's, unscreened. All electrons are taken to have one mean free path λ, which isn't calculated. Correlations that make electrons heavier are left out.", "The remaining notes are on the crystal's structure and ground state.", "r²SCAN puts grey tin, the reference for Sn, about 0.1 eV per atom too far below white tin, the metal (against the real difference in Mehl et al., arXiv:2010.07168). So a metal's formation energy can be about 0.1 eV too high for each Sn atom, as our fit to measured intermetallics also finds, with a wide scatter. That changes its energy above the hull only where elemental Sn is a competing phase."], "structure": {"cell": {"a": 4.383, "c": 10.259}, "sites": [["La", "2g", 0, 0.5, 0.267], ["Cu", "1a", 0, 0, 0], ["Cu", "2g", 0, 0.5, 0.6155], ["Sn", "1b", 0.5, 0.5, 0], ["Ge", "1c", 0.5, 0.5, 0.5], ["Ge", "1d", 0, 0, 0.5], ["Ge", "2g", 0, 0.5, 0.8483]], "relaxed_in": "r²SCAN", "starting_structure": "a calculated one from the Alexandria database"}, "values": {"plasma_frequency_eV": 3.19, "rms_fermi_velocity_1e5_m_per_s": 5.76, "resistivity_times_mean_free_path_1e-16_ohm_m2": 31.5, "lowest_plasma_frequency_eV": 1.31, "highest_plasma_frequency_eV": 3.8, "resistivity_times_mean_free_path_along_best_axis_1e-16_ohm_m2": 23.1, "resistivity_times_mean_free_path_along_worst_axis_1e-16_ohm_m2": 115}, "ground_state": {"method": "r²SCAN", "program": "dft", "energy_above_hull_meV_per_atom": 116, "magnetic_order": "none"}, "notes_on_the_results": {"notes": ["The plasma frequency is 3.80 eV in the ab plane and 1.31 along c, with a root mean square of 3.19. On their own k-mesh, these sums have 0.23 states per eV and atom at the Fermi level.", "The resistivity times λ is 23.1 × 10⁻¹⁶ Ω m² in the ab plane and 115 along c, with a harmonic mean of 31.5."]}, "run_times": {"this_property": ["r²SCAN single point with band energies (10 atoms, 256 k-points, bands at 50 k-points): 25 s on 4 vCPUs (AMD EPYC).", "r²SCAN single point with band energies, 9 runs (10 atoms, 256 k-points): from 16 s (bands at 115 k-points) to 45 s (bands at 836 k-points) on 16 vCPUs (AMD EPYC), summing to 4.6 min.", "BoltzTraP2, band interpolation and Boltzmann transport, 5 runs (10 atoms, 5 bands): from 4 s (50 irreducible k-points) to 21 s (1,672 irreducible k-points) on 4 vCPUs (AMD EPYC), summing to 38 s.", "Together these used 78 vCPU-minutes."]}}